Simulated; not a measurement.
{"title": "Selective deposition: binding and first reactions of Si(nBu)(OH)₃ [butyltrihydroxysilane] on amorphous SiO₂ with 4.1 OH per nm²", "notation": "A star marks what is bound to the surface. nBu is butyl and OH is hydroxo.", "series": [{"series": "Selective deposition: Si(nBu)(OH)₃ [butyltrihydroxysilane] on each surface", "what_changes": "the surface"}, {"series": "Selective deposition: each inhibitor on amorphous SiO₂ with 4.1 OH per nm²", "what_changes": "the inhibitor"}], "method": {"slab": "The slab was cut from a glass that the learned potential PET-MAD-S 1.6 quenched from the melt, and that r²SCAN+rVV10 relaxed to zero stress. Its lower part is held, and the cut bonds there are capped with H or OH. That potential chose which silanols to condense, and annealed the top, and r²SCAN+rVV10 then chose among several forms. For this record DFT relaxed all but the 34 held atoms of the slab's 101 (Si₂₉H₁₂O₆₀), in a periodic cell of 12.05 by 12.04 Å at 91° (1.45 nm²) that is 32.5 Å high.", "dft": "Plane-wave PAW DFT, with a cutoff of 540 eV (around which the plane waves fade out), the Γ point alone, Gaussian smearing of 0.01 eV and a dipole correction. Each gas is one molecule in a box, at the same cutoff. Structures were converged on r²SCAN+rVV10's own forces, to 0.03 eV/Å unless a doubt says otherwise, by our optimiser, in which a learned potential only chooses the next point. Each energy is then a single point with a search for lower electronic states, magnetic ones included. The values in HSE06-D3(BJ), optB88-vdW, rev-vdW-DF2 and ωB97M-V are such single points on r²SCAN+rVV10's structures, and not those methods' own minima or saddles.", "search_for_poses": "Poses of the whole molecule were proposed by the learned potential PET-MAD-S 1.6.0 and another learned potential, from 240 starts and by brief heating. DFT relaxed 7 of the lowest. The bound state is the lowest that stayed whole, of those and of the reactions' own starts, and a lower one may exist.", "search_for_reactions": "The sorts of reaction were chosen by rule, from the molecule's groups and the face's sites. Each was searched with the potential PET-MAD (PET-MAD-S 1.6, learned from r²SCAN without spin), with D3(BJ) added, from many docked starts at a few sites of each kind and from the lowest poses, by climbing from half-made bonds and by driving them. A second search with a learned potential proposed further paths. DFT followed the likeliest paths of the likeliest sorts, going by their tops and by how firmly their products are held. A product is its own path's, and a lower one may lie at another site. A saddle has a negative curvature in DFT, and was followed down on both sides. No barrier was searched for between the gas, the bound state and a path's own start. A lower path, or another reaction altogether, may exist.", "warnings": "The optimiser's points go through the program's interface for dynamics, which can warn of a trajectory's energy whenever the search jumps to an unrelated structure. A real change of electronic state at a given structure shows against its single point, and is then listed as a doubt.", "states": "All of these are r²SCAN+rVV10's, unless a key names another method. An atom's number is its place in the cell, and a bonded neighbour is any atom within about 1.3 times the sum of the covalent radii, which at a saddle can be a mere contact. Energies count from the surface before the step, with any arriving gas far away. An imaginary wavenumber is from DFT's curvature along a direction that the optimiser's model gave, so its size is a lower limit. A slab's gap and edges are those of the whole thin slab at its k-points, surface states and underside included, so they aren't the material's own. Where a molecule has no bound empty level, its LUMO is a state of its box. The dipole is the whole cell's, and is positive where its positive end is on top. Lists of vibrations hold the other atoms still, and so can give a smaller imaginary one. Positions are those of the molecule and the atoms that hold it, with the vacuum along +z."}, "known_errors": ["This method's transition states missed our check against measurements: r²SCAN+rVV10 put 18 of 19, mostly of small molecules on silicon and metals, lower against the gas than experiments do, and was off by 0.38 eV on average (76% of their mean size, or 3.7 decades in a rate at 250 °C), and rev-vdW-DF2 by 0.30 eV (59%). A second check judged r²SCAN+rVV10's mean errors by pass marks that we fixed beforehand. Its measurements are mostly of small molecules, and its desorptions mostly of weakly bound ones, near 200 K. The 55 free-energy barriers to desorption from metals were 22% off, mostly too high, which passes, but is no better than guessing one value for all (rev-vdW-DF2 was 30% off, mostly too low, and misses). Without Au and Ag r²SCAN+rVV10's error is 32%, which would miss. The 31 on bare oxides and graphite were 18% off, which passes (rev-vdW-DF2 was 29% off, and misses). The 20 prefactors of desorption were 1.5 decades off, mostly too high, which only just passes, but is no better than guessing one value for all. The 16 free-energy barriers to a first reaction on metals were 26% off, mostly too low, which misses (rev-vdW-DF2 was 26% off, mostly too low, and misses). The 14 free-energy barriers to a layer's decomposition on metals were 51% off, mostly too high, which misses, and is no better than guessing one value for all (rev-vdW-DF2 was 50% off, and misses). The worst was four times too high, in a perfect layer that left its fragments no free site, and 3 more layers gave no value. The 10 chances that a precursor reacts at a collision were 4.2 decades off, too high in 8, which misses, and is no better than guessing one value for all (rev-vdW-DF2 was 4.0 decades off, too high in 8, and misses). About half of those references are our estimates from the dose that saturates a face, whereas the calculation is for its best site. The 12 chances that H₂ or CH₄ reacts at a collision with a metal were 1.6 decades off, too high in 12, which passes (rev-vdW-DF2 was 1.0 decades off, too high in 10, and passes). The 43 full layers' densities were 27% off, which misses. On metals the outcome was right for 42 of 43 molecules that react on heating, and 18 of 27 that leave whole, which misses. Another 5 of its slowest cases hadn't ended. No rate was checked for a precursor of Mo, Ru or Hf, on a native oxide, or for any precursor on a layer.", "In r²SCAN+rVV10, 39 bound states moved by 0.02 eV on average (1% of the binding), and by 0.2 eV at most. The tops of 34 fastest reactions moved by 0.11 eV (11% of the barrier): four were lower by 0.1 to 0.5 eV, and three were higher, the worst by 0.8 and 1.2 eV. Once a slower reaction's top fell by 0.5 eV, which made it the fastest. Both searches share their potentials and their rules for sites, so they can miss the same path.", "Outside the rates, energies are electronic ones, extrapolated to no smearing, with no zero-point, thermal or entropy terms and no spin–orbit coupling. They hold for this slab and coverage, and the slab's size wasn't varied for this case.", "The face is one ideal slab, without steps, defects or impurities other than any that its description names, and it carries one such molecule in each cell.", "These are calculated steps on ideal slabs, and no forecast of whether or where a film grows, even where the methods agree. A rule that we built on such steps called 22 of 50 published cases of selective deposition rightly (44%), where always saying “no selectivity” gets 25.", "The SiO₂ slab isn't in its lowest form. The values here count from the slab as it was prepared, unless they say otherwise."], "doubts": ["This is one patch of 1.5 nm² of one glass, whose sites differ from each other and from other patches'. It has strained small rings, and hollows about 5 Å deep."], "binding": {"value": {"quantity": "adsorption energy, which is negative where it binds. With its sign turned it's the barrier to desorption, if none lies in the way of adsorption", "eV": {"r²SCAN+rVV10": -1.39, "HSE06-D3(BJ)": -1.47, "optB88-vdW": -1.59, "rev-vdW-DF2": -1.3, "ωB97M-V": -1.37}, "agreement": "The slab's 5 methods with dispersion agree on the sign, and span 0.29 eV, or 21% of r²SCAN+rVV10's value."}, "relaxed_poses_above_the_lowest_in_r²SCAN+rVV10_eV": "0.00, 0.02, 0.03, 0.04, 0.29, 0.32, 0.44. These are the relaxations' own energies, before any search for a lower magnetic state.", "held_by": "2 hydrogen bonds between its O and the face's H and 1 hydrogen bond between its H and the face's O", "shortest_distances_Å": {"its O to the face's H": 1.68, "its H to the face's O": 1.81}, "states": {"the surface alone": {"bonded_neighbours_Å": {"O92": "H93 0.96, Si71 1.62", "H101": "O100 0.96"}, "bader_charges_e": {"O92": -1.44, "H101": 0.62}, "gap_eV": {"r²SCAN+rVV10": 6.22, "HSE06-D3(BJ)": 7.34}, "band_edges_from_the_vacuum_eV": {"r²SCAN+rVV10": {"highest_filled": -8.15, "lowest_empty": -1.93}, "HSE06-D3(BJ)": {"highest_filled": -9.09, "lowest_empty": -1.75}}, "dipole_e_Å": -0.49}, "the free molecule": {"bonded_neighbours_Å": {"Si102": "O118 1.64, O116 1.64, O120 1.64, C106 1.85", "O116": "H117 0.96, Si102 1.64", "H117": "O116 0.96"}, "bader_charges_e": {"Si102": 3.23, "O116": -1.43, "H117": 0.6}, "homo_lumo_gap_eV": {"r²SCAN+rVV10": 6.62, "HSE06-D3(BJ)": 7.07}}, "the bound molecule": {"bonded_neighbours_Å": {"O92": "H93 0.98, Si71 1.62", "H101": "O100 0.99", "Si102": "O118 1.63, O116 1.65, O120 1.67, C106 1.84", "O116": "H117 0.98, Si102 1.65", "H117": "O116 0.98"}, "bader_charges_e": {"O92": -1.47, "H101": 0.67, "Si102": 3.22, "O116": -1.47, "H117": 0.64, "sum over the atoms from the gas": 0.05}, "gap_eV": {"r²SCAN+rVV10": 5.59, "HSE06-D3(BJ)": 6.49}, "dipole_e_Å": -0.51}}, "vibrations": {"method": "r²SCAN+rVV10, harmonic, with imaginary wavenumbers written as negative", "moving_atoms": "C4H14O4Si", "zero_point_energy_less_the_reactants_eV": 0.11, "wavenumbers_per_cm": [3875, 3826, 3537, 3474, 3188, 3122, 3089, 3066, 3045, 3026, 3023, 3014, 3002, 2975, 1498, 1487, 1480, 1471, 1435, 1393, 1376, 1339, 1317, 1291, 1223, 1216, 1201, 1089, 1062, 1050, 1036, 1006, 992, 955, 926, 894, 874, 863, 841, 779, 758, 751, 749, 720, 701, 695, 568, 432, 426, 393, 346, 327, 302, 278, 259, 251, 242, 236, 199, 170, 158, 118, 105, 81, 75, 54, 49, 40, 17]}, "positions_Å": "Si71 -1.96 12.72 14.47; O92 -1.09 12.88 15.83; H93 -0.16 12.58 15.81; O100 -1.10 17.37 15.90; H101 -0.43 16.65 15.98; Si102 1.83 14.49 16.46; C103 3.98 19.27 16.46; C104 4.12 17.91 15.78; C105 3.04 16.96 16.26; C106 3.17 15.52 15.74; H107 4.65 20.01 16.02; H108 2.96 19.64 16.38; H109 4.22 19.20 17.52; H110 5.11 17.49 16.00; H111 4.06 18.02 14.69; H112 3.04 16.95 17.36; H113 2.06 17.37 15.98; H114 3.12 15.50 14.65; H115 4.15 15.11 16.02; O116 0.37 15.18 16.13; H117 -0.36 14.53 16.05; O118 2.13 14.40 18.07; H119 1.47 14.05 18.66; O120 1.64 12.96 15.84; H121 2.32 12.32 16.07"}, "reactions": [{"sort": "scission of its O–H bond", "equation": "Si(nBu)(OH)₃ → C₄H₁₁O₃Si* + H*, by O–H scission, opening one of the face's Si–O bonds", "reacting_bonds": {"where_the_path's_search_began": "with the molecule's H brought to an O atom bonded to two Si, and its O to a Si atom bonded to four O, across the bond between those", "bonds_to_form": ["H117–O89", "O116–Si62"], "bonds_to_break": ["O116–H117", "O89–Si62"]}, "outcome": "One saddle was found on the path. The product has a lower form, which a learned potential found and DFT relaxed, and the way to it wasn't calculated. The reaction energy is that form's.", "values": [{"quantity": "barrier, from the bound molecule to the highest saddle", "eV": {"r²SCAN+rVV10": 0.94, "HSE06-D3(BJ)": 0.96, "optB88-vdW": 1.07, "rev-vdW-DF2": 1.02, "ωB97M-V": 0.99}, "agreement": "The slab's 5 methods with dispersion span 0.13 eV, or 14% of r²SCAN+rVV10's value."}, {"quantity": "energy of the highest saddle, from the reactants apart", "eV": {"r²SCAN+rVV10": -0.44, "HSE06-D3(BJ)": -0.51, "optB88-vdW": -0.53, "rev-vdW-DF2": -0.28, "ωB97M-V": -0.39}, "agreement": "The slab's 5 methods with dispersion agree on the sign, and span 0.25 eV, or 57% of r²SCAN+rVV10's value."}, {"quantity": "reaction energy with all the products on the surface, from the reactants apart", "eV": {"r²SCAN+rVV10": -1.78, "HSE06-D3(BJ)": -1.81, "optB88-vdW": -1.77, "rev-vdW-DF2": -1.49, "ωB97M-V": -1.77}, "agreement": "The slab's 5 methods with dispersion agree on the sign, and span 0.32 eV, or 18% of r²SCAN+rVV10's value."}], "states": [{"state": "the path's start", "is": "a minimum", "energy_eV": -0.89, "lengths_Å": {"H117–O89": 2.18, "O116–Si62": 1.83, "O116–H117": 0.97, "O89–Si62": 1.72}, "bonded_neighbours_Å": {"Si62": "O68 1.65, O49 1.66, O56 1.71, O89 1.72, O116 1.83", "O89": "Si75 1.59, Si62 1.72", "O116": "H117 0.97, Si102 1.74, Si62 1.83", "H117": "O116 0.97"}, "bader_charges_e": {"Si62": 3.36, "O89": -1.67, "O116": -1.5, "H117": 0.64, "sum over the atoms from the gas": 0.03}, "gap_eV": {"r²SCAN+rVV10": 5.98, "HSE06-D3(BJ)": 7.03}, "dipole_e_Å": -0.14}, {"state": "the saddle", "is": "a saddle", "energy_eV": -0.44, "lengths_Å": {"H117–O89": 1.25, "O116–Si62": 1.75, "O116–H117": 1.17, "O89–Si62": 1.9}, "angles_deg": {"O116–H117–O89": 129, "Si62–O89–H117": 75, "H117–O116–Si62": 82, "O89–Si62–O116": 74}, "imaginary_wavenumber_per_cm": 1002, "bonded_neighbours_Å": {"Si62": "O68 1.64, O49 1.65, O56 1.66, O116 1.75, O89 1.90", "O89": "H117 1.25, Si75 1.62, Si62 1.90", "O116": "H117 1.17, Si102 1.69, Si62 1.75", "H117": "O116 1.17, O89 1.25"}, "bader_charges_e": {"Si62": 3.36, "O89": -1.58, "O116": -1.59, "H117": 0.64, "sum over the atoms from the gas": -0.06}, "gap_eV": {"r²SCAN+rVV10": 5.81, "HSE06-D3(BJ)": 6.73}, "dipole_e_Å": -0.25}, {"state": "the path's end", "is": "a minimum", "energy_eV": -1.67, "lengths_Å": {"H117–O89": 0.97, "O116–Si62": 1.61, "O116–H117": 3.15, "O89–Si62": 3.28}, "bonded_neighbours_Å": {"Si62": "O56 1.59, O68 1.61, O116 1.61, O49 1.64", "O89": "H117 0.97, Si75 1.61", "O116": "Si62 1.61, Si102 1.65", "H117": "O89 0.97"}, "bader_charges_e": {"Si62": 3.35, "O89": -1.52, "O116": -1.68, "H117": 0.67, "sum over the atoms from the gas": -0.14}, "gap_eV": {"r²SCAN+rVV10": 5.52, "HSE06-D3(BJ)": 6.41}, "dipole_e_Å": -0.51}, {"state": "the settled product", "bonded_neighbours_Å": {"Si62": "O56 1.60, O116 1.60, O68 1.61, O49 1.65", "O89": "H117 0.97, Si75 1.61", "O116": "Si62 1.60, Si102 1.64", "H117": "O89 0.97"}, "bader_charges_e": {"Si62": 3.35, "O89": -1.52, "O116": -1.68, "H117": 0.67}, "gap_eV": {"r²SCAN+rVV10": 5.65, "HSE06-D3(BJ)": 6.53}, "dipole_e_Å": -0.43}], "vibrations_at_its_top": {"method": "r²SCAN+rVV10, harmonic, with imaginary wavenumbers written as negative", "moving_atoms": "C4H13O5Si2", "zero_point_energy_less_the_reactants_eV": -0.03, "wavenumbers_per_cm": [3809, 3771, 3549, 3096, 3086, 3059, 3048, 3014, 3014, 3008, 3003, 2972, 1927, 1503, 1495, 1487, 1473, 1427, 1403, 1378, 1341, 1323, 1301, 1224, 1219, 1109, 1099, 1064, 1037, 1015, 995, 971, 964, 921, 900, 897, 887, 857, 811, 794, 772, 755, 701, 682, 668, 648, 569, 541, 500, 468, 437, 424, 419, 363, 335, 324, 315, 276, 263, 253, 231, 177, 167, 131, 118, 90, 84, 58, 49, 33, 26, -970]}, "positions_Å": {"the saddle": "O49 1.59 6.61 11.37; O56 1.54 4.41 12.60; Si62 1.45 6.03 12.91; O68 -0.01 6.08 13.64; Si75 1.05 8.79 14.47; O89 1.84 7.80 13.47; Si102 3.35 4.68 14.99; C103 4.11 8.90 18.23; C104 4.62 7.51 17.86; C105 3.83 6.89 16.71; C106 4.36 5.52 16.28; H107 4.68 9.32 19.06; H108 4.20 9.58 17.38; H109 3.06 8.86 18.53; H110 4.56 6.84 18.73; H111 5.67 7.55 17.58; H112 2.77 6.83 16.99; H113 3.88 7.59 15.86; H114 5.38 5.63 15.91; H115 4.43 4.85 17.15; O116 2.85 5.92 13.96; H117 2.70 7.08 14.02; O118 1.96 4.05 15.62; H119 1.64 3.25 15.18; O120 4.07 3.51 14.15; H121 5.00 3.57 13.89", "the settled product": "O49 1.70 6.85 11.63; O56 1.87 4.35 12.39; Si62 1.56 5.83 12.91; O68 0.05 5.94 13.45; Si75 0.81 9.13 14.33; O89 0.95 9.02 12.73; Si102 3.33 5.58 15.35; C103 6.68 7.15 19.23; C104 5.61 7.61 18.26; C105 5.02 6.46 17.46; C106 4.04 6.94 16.37; H107 7.09 7.97 19.82; H108 6.28 6.41 19.93; H109 7.51 6.68 18.70; H110 6.03 8.35 17.57; H111 4.81 8.13 18.80; H112 5.84 5.91 16.99; H113 4.52 5.76 18.14; H114 3.22 7.52 16.81; H115 4.56 7.62 15.69; O116 2.63 6.26 14.03; H117 1.19 8.24 12.20; O118 2.09 4.80 16.16; H119 2.21 3.85 16.20; O120 4.37 4.47 14.83; H121 5.12 4.14 15.35"}}, {"sort": "exchange of its OH with the face's O–H", "equation": "O–H* + Si(nBu)(OH)₃ → O–Si(nBu)(OH)₂* + H₂O", "reacting_bonds": {"where_the_path's_search_began": "at an OH bonded to one Si, with that group's own hydrogen", "bonds_to_form": ["H101–O118", "Si102–O100"], "bonds_to_break": ["O100–H101", "Si102–O118"]}, "outcome": "One saddle was found on the path. The product has a lower form, which a learned potential found and DFT relaxed, and the way to it wasn't calculated.", "clusters": "A value “on a cluster” is the slab's in ωB97M-V, plus the named method's less ωB97M-V's on C4H16O4Si2, which is cut from each structure around the reacting atoms, with H on its 3 cut bonds. A gas is its own cluster. Those runs are the DFT code's, all-electron and scalar-relativistic, with the functionals in x2c-TZVPPall with added diffuse functions, and with no counterpoise correction. CCSD(T) is on restricted Hartree–Fock orbitals, with a frozen core and frozen natural orbitals, in x2c-TZVPPall, and MP2 adds the step to x2c-QZVPPall with diffuse functions, without extrapolating. Whatever the cluster leaves out, such as most of a molecule's binding by dispersion, stays the hybrid's. As a test of the cut, the change from r²SCAN+rVV10 to ωB97M-V in the barrier differs by 0.01 eV between cluster and slab, or 1% of that value.", "values": [{"quantity": "barrier, from the bound molecule to the highest saddle", "eV": {"r²SCAN+rVV10": 1.21, "HSE06-D3(BJ)": 1.32, "optB88-vdW": 1.33, "rev-vdW-DF2": 1.22, "ωB97M-V": 1.3}, "agreement": "The slab's 5 methods with dispersion span 0.12 eV, or 10% of r²SCAN+rVV10's value."}, {"quantity": "energy of the highest saddle, from the reactants apart", "eV": {"r²SCAN+rVV10": -0.17, "CCSD(T) on a cluster": -0.01, "HSE06-D3(BJ)": -0.15, "optB88-vdW": -0.27, "rev-vdW-DF2": -0.09, "ωB97M-V": -0.07}, "agreement": "The slab's 5 methods with dispersion agree on the sign, and span 0.20 eV, or 118% of r²SCAN+rVV10's value."}, {"quantity": "reaction energy with all the products on the surface, from the reactants apart", "eV": {"r²SCAN+rVV10": -1.51, "CCSD(T) on a cluster": -1.48, "HSE06-D3(BJ)": -1.57, "optB88-vdW": -1.63, "rev-vdW-DF2": -1.39, "ωB97M-V": -1.46}, "agreement": "The slab's 5 methods with dispersion agree on the sign, and span 0.24 eV, or 16% of r²SCAN+rVV10's value."}, {"quantity": "reaction energy with the by-product in the gas, from the reactants apart", "eV": {"r²SCAN+rVV10": -0.87, "CCSD(T) on a cluster": -0.92, "HSE06-D3(BJ)": -0.97, "optB88-vdW": -0.98, "rev-vdW-DF2": -0.8, "ωB97M-V": -0.89}, "agreement": "The slab's 5 methods with dispersion agree on the sign, and span 0.18 eV, or 21% of r²SCAN+rVV10's value."}, {"quantity": "the same, with the product in its settled form", "eV": {"r²SCAN+rVV10": -1.05, "HSE06-D3(BJ)": -1.14, "optB88-vdW": -1.15, "rev-vdW-DF2": -0.98, "ωB97M-V": -1.03}, "agreement": "The slab's 5 methods with dispersion agree on the sign, and span 0.17 eV, or 16% of r²SCAN+rVV10's value."}, {"quantity": "desorption energy of the by-product, which includes the surface's relaxation afterwards, with no barrier searched for", "eV": {"r²SCAN+rVV10": 0.64, "CCSD(T) on a cluster": 0.57, "HSE06-D3(BJ)": 0.59, "optB88-vdW": 0.65, "rev-vdW-DF2": 0.59, "ωB97M-V": 0.57}, "agreement": "The slab's 5 methods with dispersion agree on the sign, and span 0.08 eV, or 13% of r²SCAN+rVV10's value."}], "states": [{"state": "the saddle", "is": "a saddle", "energy_eV": -0.17, "lengths_Å": {"H101–O118": 1.1, "Si102–O100": 2.14, "O100–H101": 1.33, "Si102–O118": 1.76}, "angles_deg": {"O100–H101–O118": 134, "Si102–O118–H101": 89, "H101–O100–Si102": 68, "O118–Si102–O100": 69}, "imaginary_wavenumber_per_cm": 522, "bonded_neighbours_Å": {"O100": "Si79 1.59, Si102 2.14", "H101": "O118 1.10", "Si102": "O120 1.66, O116 1.68, O118 1.76, O100 2.14, C106 1.85", "O118": "H119 0.99, H101 1.10, Si102 1.76"}, "bader_charges_e": {"O100": -1.58, "H101": 0.66, "Si102": 3.2, "O118": -1.41}, "gap_eV": {"r²SCAN+rVV10": 5.58, "HSE06-D3(BJ)": 6.48}, "dipole_e_Å": -0.19}, {"state": "the path's end", "is": "a minimum", "energy_eV": -1.51, "lengths_Å": {"H101–O118": 0.96, "Si102–O100": 1.63, "O100–H101": 4.22, "Si102–O118": 3.87}, "bonded_neighbours_Å": {"O100": "Si79 1.60, Si102 1.63", "H101": "O118 0.96", "Si102": "O116 1.63, O100 1.63, O120 1.65, C106 1.84", "O118": "H101 0.96, H119 0.97"}, "bader_charges_e": {"O100": -1.69, "H101": 0.59, "Si102": 3.23, "O118": -1.18}, "gap_eV": {"r²SCAN+rVV10": 5.61, "HSE06-D3(BJ)": 6.53}, "dipole_e_Å": -0.36}, {"state": "the surface after the step", "is": "a minimum", "lengths_Å": {"Si102–O100": 1.62}, "bonded_neighbours_Å": {"O100": "Si79 1.61, Si102 1.62", "Si102": "O100 1.62, O120 1.64, O116 1.65, C106 1.84"}, "bader_charges_e": {"O100": -1.68, "Si102": 3.23}, "gap_eV": {"r²SCAN+rVV10": 6.09, "HSE06-D3(BJ)": 6.97}, "band_edges_from_the_vacuum_eV": {"r²SCAN+rVV10": {"highest_filled": -7.41, "lowest_empty": -1.33}, "HSE06-D3(BJ)": {"highest_filled": -8.11, "lowest_empty": -1.13}}, "dipole_e_Å": -0.01}, {"state": "the settled product", "bonded_neighbours_Å": {"O100": "Si79 1.61, Si102 1.62", "Si102": "O100 1.62, O116 1.63, O120 1.66, C106 1.84"}, "bader_charges_e": {"O100": -1.69, "Si102": 3.23}, "gap_eV": {"r²SCAN+rVV10": 6.03, "HSE06-D3(BJ)": 6.93}, "dipole_e_Å": -0.02}]}, {"sort": "condensation of its O–H with the face's O–H group", "equation": "OH* + Si(nBu)(OH)₃ → C₄H₁₁O₃Si* + H₂O", "reacting_bonds": {"where_the_path's_search_began": "in place of an OH bonded to one Si, with the molecule's proton passed on by an OH bonded to one Si", "bonds_to_form": ["Si74–O116", "H117–O96", "H97–O98"], "bonds_to_break": ["O116–H117", "O96–H97", "Si74–O98"]}, "outcome": "One saddle was found on the path.", "reference": "Its energies count from another form of the surface, 0.02 eV below the prepared one in r²SCAN+rVV10, unlike the binding's. A barrier from the bound molecule, and the rates, take each state from its own form of the surface, and the plain difference of the two states' energies is 0.02 eV smaller.", "values": [{"quantity": "barrier, from the bound molecule to the highest saddle", "eV": {"r²SCAN+rVV10": 1.33, "HSE06-D3(BJ)": 1.51, "optB88-vdW": 1.51, "rev-vdW-DF2": 1.31, "ωB97M-V": 1.53}, "agreement": "The slab's 5 methods with dispersion span 0.22 eV, or 17% of r²SCAN+rVV10's value."}, {"quantity": "energy of the highest saddle, from the reactants apart", "eV": {"r²SCAN+rVV10": -0.06, "HSE06-D3(BJ)": 0.04, "optB88-vdW": -0.08, "rev-vdW-DF2": 0.01, "ωB97M-V": 0.16}, "agreement": "The slab's 5 methods with dispersion disagree on the sign, and span 0.24 eV, about a value near zero."}, {"quantity": "reaction energy with all the products on the surface, from the reactants apart", "eV": {"r²SCAN+rVV10": -0.88, "HSE06-D3(BJ)": -0.92, "optB88-vdW": -0.95, "rev-vdW-DF2": -0.78, "ωB97M-V": -0.84}, "agreement": "The slab's 5 methods with dispersion agree on the sign, and span 0.17 eV, or 19% of r²SCAN+rVV10's value."}, {"quantity": "reaction energy with the by-product in the gas, from the reactants apart", "eV": {"r²SCAN+rVV10": -0.67, "HSE06-D3(BJ)": -0.69, "optB88-vdW": -0.68, "rev-vdW-DF2": -0.57, "ωB97M-V": -0.68}, "agreement": "The slab's 5 methods with dispersion agree on the sign, and span 0.12 eV, or 18% of r²SCAN+rVV10's value."}, {"quantity": "desorption energy of the by-product, which includes the surface's relaxation afterwards, with no barrier searched for", "eV": {"r²SCAN+rVV10": 0.21, "HSE06-D3(BJ)": 0.23, "optB88-vdW": 0.27, "rev-vdW-DF2": 0.21, "ωB97M-V": 0.16}, "agreement": "The slab's 5 methods with dispersion agree on the sign, and span 0.11 eV, or 52% of r²SCAN+rVV10's value."}], "states": [{"state": "the saddle", "is": "a saddle", "energy_eV": -0.06, "lengths_Å": {"Si74–O116": 1.79, "H117–O96": 1.17, "H97–O98": 1.38, "O116–H117": 1.22, "O96–H97": 1.1, "Si74–O98": 1.78}, "angles_deg": {"H117–O116–Si74": 105, "O98–Si74–O116": 83, "O116–H117–O96": 161, "H97–O96–H117": 87, "O96–H97–O98": 148, "Si74–O98–H97": 107}, "imaginary_wavenumber_per_cm": 784, "bonded_neighbours_Å": {"Si74": "O63 1.66, O77 1.67, O78 1.74, O98 1.78, O116 1.79", "O96": "H97 1.10, H117 1.17, Si72 1.64", "H97": "O96 1.10", "O98": "H99 0.96, Si74 1.78", "O116": "H117 1.22, Si102 1.69, Si74 1.79", "H117": "O96 1.17, O116 1.22"}, "bader_charges_e": {"Si74": 3.35, "O96": -1.47, "H97": 0.67, "O98": -1.35, "O116": -1.59, "H117": 0.65}, "gap_eV": {"r²SCAN+rVV10": 5.79, "HSE06-D3(BJ)": 6.67}, "dipole_e_Å": -0.22}, {"state": "the path's end", "is": "a minimum", "energy_eV": -0.88, "lengths_Å": {"Si74–O116": 1.6, "H117–O96": 0.97, "H97–O98": 0.97, "O116–H117": 1.7, "O96–H97": 2.07, "Si74–O98": 3.6}, "bonded_neighbours_Å": {"Si74": "O116 1.60, O77 1.61, O78 1.64, O63 1.64", "O96": "H117 0.97, Si72 1.60", "H97": "O98 0.97", "O98": "H99 0.96, H97 0.97", "O116": "Si74 1.60, Si102 1.67", "H117": "O96 0.97"}, "bader_charges_e": {"Si74": 3.35, "O96": -1.49, "H97": 0.6, "O98": -1.17, "O116": -1.67, "H117": 0.65}, "gap_eV": {"r²SCAN+rVV10": 5.36, "HSE06-D3(BJ)": 6.43}, "dipole_e_Å": -0.57}, {"state": "the surface after the step", "is": "a minimum", "lengths_Å": {"Si74–O116": 1.61, "H117–O96": 0.97, "O116–H117": 1.84}, "bonded_neighbours_Å": {"Si74": "O116 1.61, O77 1.61, O78 1.63, O63 1.64", "O96": "H117 0.97, Si72 1.61", "O116": "Si74 1.61, Si102 1.67", "H117": "O96 0.97"}, "bader_charges_e": {"Si74": 3.35, "O96": -1.48, "O116": -1.68, "H117": 0.64}, "gap_eV": {"r²SCAN+rVV10": 5.69, "HSE06-D3(BJ)": 6.6}, "band_edges_from_the_vacuum_eV": {"r²SCAN+rVV10": {"highest_filled": -7.5, "lowest_empty": -1.81}, "HSE06-D3(BJ)": {"highest_filled": -8.21, "lowest_empty": -1.61}}, "dipole_e_Å": -0.41}]}], "rates": {"about": "Rates are by transition-state theory, from each named method's energies on r²SCAN+rVV10's structures, with a value for each temperature. The spread is the range of the methods' logarithms. rev-vdW-DF2 and optB88-vdW are close kin, so their agreement shows little. Gases are ideal, with their translation, rigid rotation, symmetry number and spin. Calculated vibrations are r²SCAN+rVV10's harmonic ones, of the whole molecule and of the surface's light atoms that it engages. A small imaginary one counts as real, and any under 50 cm⁻¹ is raised to that. Estimated vibrations come from a rule of ours, which turns a gas's rigid motions into soft vibrations and is fitted to calculated ones, so their prefactors are only typical ones. On 919 calculated states, most of them outside that fit, it misses the free energy's thermal part by 12% on average (about 13-fold in a rate at 280 °C), and by far more with bulky ligands, so it's shifted to match a like calculated state where there is one. Every site is taken to cover 0.2 nm², to match the calculated one, to ignore its neighbours and to trap each molecule that strikes it while it's empty. Desorption follows from that by detailed balance. “At once” marks a constant over kT/h, about 10¹³ s⁻¹, where this theory fails and no spread is given. A reaction's rate is how fast an unreacted site is converted for good, if that were its only reaction. A product can fall back until its by-product leaves, or until a further step uses it up, which is assumed to take a second. Only the time that a site spends unreacted is counted, so a rate can exceed that step's. The rate includes the wait for a molecule, so it can't exceed the collisions, and methods that all reach that limit may still differ on the barrier. Tunnelling, other conformers and a weakly bound molecule's free gliding are left out, so the spread isn't the whole error. These are single steps on an ideal face, and not rates of growth.", "celsius": [150, 250, 350, 450], "gas_pressure_Pa": 10, "log10_collisions_with_a_site_per_second": [4.3, 4.3, 4.3, 4.2], "the_whole_molecule": {"vibrations": "calculated", "entropy_of_adsorption_J_per_mol_K_at_250_C_and_1_bar": -232, "desorption": {"log10_prefactor_per_second_at_250_C": 20.2, "arrhenius_activation_energy_eV_at_250_C": {"r²SCAN+rVV10": 1.28, "rev-vdW-DF2": 1.2, "optB88-vdW": 1.49, "HSE06-D3(BJ)": 1.37, "ωB97M-V": 1.27}, "log10_rate_constant_per_second": {"r²SCAN+rVV10": [4.9, 7.9, 9.8, 11.2], "rev-vdW-DF2": [5.9, 8.6, 10.5, 11.8], "optB88-vdW": [2.5, 5.9, 8.2, 9.8], "HSE06-D3(BJ)": [3.9, 7.0, 9.1, 10.6], "ωB97M-V": [5.1, 8.0, 10.0, 11.4], "spread": [3.4, 2.7, 2.3, 2.0]}}, "log10_share_of_sites_taken_if_it_did_not_react": {"r²SCAN+rVV10": [-0.7, -3.6, -5.6, -7.0], "rev-vdW-DF2": [-1.6, -4.3, -6.2, -7.6], "optB88-vdW": [0.0, -1.6, -3.9, -5.6], "HSE06-D3(BJ)": [-0.1, -2.7, -4.9, -6.4], "ωB97M-V": [-0.8, -3.7, -5.7, -7.1], "spread": [1.6, 2.7, 2.3, 2.0]}}, "reactions": [{"equation": "Si(nBu)(OH)₃ → C₄H₁₁O₃Si* + H*, by O–H scission, opening one of the face's Si–O bonds", "note": "By r²SCAN+rVV10 at 250 °C its product mostly falls back, so its rate rests on the assumed further step, and would be higher if that is quicker.", "vibrations": "calculated", "over_its_transition_state_from_the_bound_molecule": {"log10_prefactor_per_second_at_250_C": 13.4, "arrhenius_activation_energy_eV_at_250_C": {"r²SCAN+rVV10": 0.85, "rev-vdW-DF2": 0.93, "optB88-vdW": 0.97, "HSE06-D3(BJ)": 0.87, "ωB97M-V": 0.89}, "log10_rate_constant_per_second": {"r²SCAN+rVV10": [3.3, 5.2, 6.5, 7.5], "rev-vdW-DF2": [2.3, 4.4, 5.8, 6.9], "optB88-vdW": [1.8, 4.0, 5.5, 6.6], "HSE06-D3(BJ)": [3.0, 5.0, 6.3, 7.3], "ωB97M-V": [2.7, 4.8, 6.1, 7.2], "spread": [1.5, 1.2, 1.0, 0.9]}}, "log10_reverse_rate_constant_per_second": {"r²SCAN+rVV10": [-1.6, 1.2, 3.2, 4.6], "rev-vdW-DF2": [0.0, 2.5, 4.2, 5.5], "optB88-vdW": [-0.5, 2.1, 3.9, 5.2], "HSE06-D3(BJ)": [-1.1, 1.7, 3.5, 4.9], "ωB97M-V": [-2.1, 0.8, 2.8, 4.3], "spread": [2.1, 1.7, 1.4, 1.2]}, "log10_rate_of_first_reaching_its_product_per_site_per_second": {"r²SCAN+rVV10": [2.6, 1.6, 0.9, 0.4], "rev-vdW-DF2": [0.7, 0.1, -0.4, -0.7], "optB88-vdW": [1.8, 2.4, 1.6, 1.0], "HSE06-D3(BJ)": [2.9, 2.3, 1.5, 0.9], "ωB97M-V": [1.9, 1.1, 0.5, 0.0], "spread": [2.2, 2.3, 2.0, 1.7]}, "log10_rate_per_site_per_second_if_it_were_the_only_reaction": {"r²SCAN+rVV10": [2.6, 0.4, -2.2, -4.1], "rev-vdW-DF2": [0.4, -2.5, -4.6, -6.2], "optB88-vdW": [1.6, 0.3, -2.3, -4.2], "HSE06-D3(BJ)": [2.8, 0.6, -2.1, -4.0], "ωB97M-V": [1.9, 0.2, -2.4, -4.2], "spread": [2.4, 3.1, 2.5, 2.2]}}, {"equation": "O–H* + Si(nBu)(OH)₃ → O–Si(nBu)(OH)₂* + H₂O", "vibrations": "calculated and estimated", "over_its_transition_state_from_the_bound_molecule": {"log10_prefactor_per_second_at_250_C": 12.2, "arrhenius_activation_energy_eV_at_250_C": {"r²SCAN+rVV10": 1.14, "rev-vdW-DF2": 1.14, "optB88-vdW": 1.25, "HSE06-D3(BJ)": 1.25, "ωB97M-V": 1.23}, "log10_rate_constant_per_second": {"r²SCAN+rVV10": [-1.4, 1.2, 2.9, 4.2], "rev-vdW-DF2": [-1.4, 1.2, 2.9, 4.2], "optB88-vdW": [-2.8, 0.1, 2.0, 3.4], "HSE06-D3(BJ)": [-2.7, 0.2, 2.1, 3.5], "ωB97M-V": [-2.4, 0.4, 2.2, 3.6], "spread": [1.4, 1.1, 0.9, 0.8]}}, "log10_reverse_rate_constant_per_second": {"r²SCAN+rVV10": [-5.0, -2.2, -0.3, 1.1], "rev-vdW-DF2": [-4.6, -1.9, 0.0, 1.3], "optB88-vdW": [-5.3, -2.4, -0.5, 0.9], "HSE06-D3(BJ)": [-5.9, -2.9, -0.9, 0.6], "ωB97M-V": [-5.7, -2.7, -0.7, 0.7], "spread": [1.3, 1.0, 0.9, 0.7]}, "desorption_of_its_by_product": {"log10_prefactor_per_second_at_250_C": 14.4, "arrhenius_activation_energy_eV_at_250_C": {"r²SCAN+rVV10": 0.53, "rev-vdW-DF2": 0.48, "optB88-vdW": 0.54, "HSE06-D3(BJ)": 0.48, "ωB97M-V": 0.46}, "log10_rate_constant_per_second": {"r²SCAN+rVV10": [8.1, 9.4, 10.2, 10.7], "rev-vdW-DF2": [8.7, 9.8, 10.5, 11.1], "optB88-vdW": [8.0, 9.3, 10.1, 10.6], "HSE06-D3(BJ)": [8.7, 9.8, 10.5, 11.0], "ωB97M-V": [8.9, 10.0, 10.7, 11.2], "spread": [0.9, 0.7, 0.6, 0.6]}}, "log10_chance_that_a_colliding_molecule_reacts_before_it_leaves": {"r²SCAN+rVV10": [-6.3, -6.7, -6.9, -7.0], "rev-vdW-DF2": [-7.3, -7.5, -7.6, -7.6], "optB88-vdW": [-5.2, -5.8, -6.1, -6.4], "HSE06-D3(BJ)": [-6.6, -6.8, -7.0, -7.1], "ωB97M-V": [-7.5, -7.7, -7.7, -7.7], "spread": [2.3, 1.9, 1.6, 1.3]}, "log10_rate_per_site_per_second_if_it_were_the_only_reaction": {"r²SCAN+rVV10": [-2.1, -2.4, -2.6, -2.8], "rev-vdW-DF2": [-3.0, -3.2, -3.3, -3.4], "optB88-vdW": [-2.8, -1.5, -1.9, -2.1], "HSE06-D3(BJ)": [-2.8, -2.6, -2.8, -2.9], "ωB97M-V": [-3.3, -3.4, -3.4, -3.5], "spread": [1.2, 1.9, 1.5, 1.4]}}, {"equation": "OH* + Si(nBu)(OH)₃ → C₄H₁₁O₃Si* + H₂O", "vibrations": "calculated", "over_its_transition_state_from_the_bound_molecule": {"log10_prefactor_per_second_at_250_C": 11.8, "log10_rate_constant_per_second": {"r²SCAN+rVV10": [-2.4, 0.3, 2.1, 3.5], "rev-vdW-DF2": [-2.2, 0.5, 2.3, 3.6], "optB88-vdW": [-4.6, -1.5, 0.6, 2.2], "HSE06-D3(BJ)": [-4.6, -1.5, 0.6, 2.2], "ωB97M-V": [-4.8, -1.6, 0.5, 2.1], "spread": [2.6, 2.1, 1.8, 1.5]}}, "log10_rate_per_site_per_second_if_it_were_the_only_reaction": {"r²SCAN+rVV10": [-3.1, -3.3, -3.4, -3.6], "rev-vdW-DF2": [-3.7, -3.9, -3.9, -4.0], "optB88-vdW": [-4.6, -3.1, -3.3, -3.4], "HSE06-D3(BJ)": [-4.7, -4.2, -4.2, -4.2], "ωB97M-V": [-5.6, -5.3, -5.2, -5.0], "spread": [2.5, 2.2, 1.9, 1.6]}}]}, "run_times": ["placing of the adsorbate's starts, by geometry alone: 4 s on 4 vCPUs (Intel Xeon).", "relaxations with a learned potential, and not DFT, 2 runs (121 atoms): 2 to 46 s each on one shared H100.", "anneals by molecular dynamics, and relaxations with a learned potential, and not DFT, 4 runs (118 to 121 atoms): 12 to 62 s each on one shared H100.", "search for poses with the learned potential PET-MAD-S 1.6.0 and D3 (121 atoms): 2,032 s on 16 vCPUs (Intel Xeon).", "r²SCAN+rVV10 relaxation, with the learned potential PET-MAD choosing the steps, 17 runs (101 to 121 atoms): 36 to 274 s each on 16 vCPUs (AMD EPYC, Intel Xeon).", "r²SCAN+rVV10 single point, with a search for lower electronic states, 20 runs (101 to 121 atoms): 46 to 399 s each on 16 vCPUs (AMD EPYC, Intel Xeon).", "r²SCAN+rVV10 relaxation of a molecule in the DFT code, with the learned potential PET-MAD choosing the steps, 3 runs (3 to 20 atoms): 38 to 67 s each on 8 vCPUs (AMD EPYC, Intel Xeon).", "r²SCAN+rVV10 single point of a molecule in the DFT code, with a search for lower electronic states, 3 runs (3 to 20 atoms): 47 to 62 s each on 8 vCPUs (AMD EPYC, Intel Xeon).", "search for the step's paths with the learned potential PET-MAD and D3(BJ), 3 runs (121 atoms): 3,453 to 6,664 s each on 32 vCPUs (AMD EPYC).", "first guesses at the step's saddles with the learned potential PET-MAD and D3(BJ), 3 runs (121 atoms): 315 to 572 s each on 16 vCPUs (AMD EPYC, Intel Xeon).", "searches for saddles and their ends with a learned potential, and not DFT, 9 runs (121 atoms): 39 to 287 s each on one shared H100.", "turning groups about their bonds, with no energies, 3 runs: 2 to 4 s each on 4 vCPUs (AMD EPYC).", "checks of the proposed structures with the learned potential PET-MAD and D3(BJ), 3 runs (121 atoms): 199 to 1,489 s each on 8 vCPUs (AMD EPYC, Intel Xeon).", "r²SCAN+rVV10 search for saddles and their ends in the DFT code, with the learned potential PET-MAD choosing the steps, 3 runs (121 atoms): 1,025 to 2,164 s each on 32 vCPUs (AMD EPYC, Intel Xeon).", "rev-vdW-DF2 single point, with a search for lower electronic states, 5 runs (101 to 121 atoms): 30 to 124 s each on 16 vCPUs (AMD EPYC, Intel Xeon).", "optB88-vdW single point, with a search for lower electronic states, 5 runs (101 to 121 atoms): 29 to 55 s each on 16 vCPUs (AMD EPYC, Intel Xeon).", "HSE06-D3(BJ) single point, with a search for lower electronic states, 4 runs (101 to 121 atoms): 464 to 649 s each on 16 vCPUs (Intel Xeon).", "ωB97M-V single point, with a search for lower electronic states, 4 runs (101 to 121 atoms): 480 to 1,876 s each on 16 vCPUs (AMD EPYC, Intel Xeon).", "rev-vdW-DF2 single point of a molecule in the DFT code, with a search for lower electronic states, 3 runs (3 to 20 atoms): 22 to 38 s each on 8 vCPUs (AMD EPYC, Intel Xeon).", "optB88-vdW single point of a molecule in the DFT code, with a search for lower electronic states, 3 runs (3 to 20 atoms): 23 to 107 s each on 8 vCPUs (Intel Xeon).", "HSE06-D3(BJ) single point of a molecule in the DFT code, with a search for lower electronic states (20 atoms): 11 s on one H100.", "ωB97M-V single point of a molecule in the DFT code, with a search for lower electronic states (20 atoms): 16 s on one H100.", "HSE06-D3(BJ) single point, with a search for lower electronic states (101 atoms): 13 s on one H200.", "ωB97M-V single point, with a search for lower electronic states (101 atoms): 31 s on one H200.", "rev-vdW-DF2 single points on 3 structures in the DFT code, with a search for lower electronic states (121 atoms): 146 s on 16 vCPUs (AMD EPYC).", "optB88-vdW single points on 3 structures in the DFT code, with a search for lower electronic states (121 atoms): 350 s on 16 vCPUs (Intel Xeon).", "HSE06-D3(BJ) single points on 3 structures in the DFT code, with a search for lower electronic states (121 atoms): 612 s on 16 vCPUs (AMD EPYC).", "ωB97M-V single points on 3 structures in the DFT code, with a search for lower electronic states (121 atoms): 4,382 s on 16 vCPUs (Intel Xeon).", "HSE06-D3(BJ) single point of a molecule in the DFT code, with a search for lower electronic states, 2 runs (3 atoms): 20 to 31 s each on 8 vCPUs (Intel Xeon).", "ωB97M-V single point of a molecule in the DFT code, with a search for lower electronic states, 2 runs (3 atoms): 67 to 97 s each on 8 vCPUs (Intel Xeon).", "rev-vdW-DF2 single points on 4 structures in the DFT code, with a search for lower electronic states, 2 runs (121 atoms): 330 to 802 s each on 16 vCPUs (Intel Xeon).", "optB88-vdW single points on 4 structures in the DFT code, with a search for lower electronic states, 2 runs (121 atoms): 261 to 487 s each on 16 vCPUs (AMD EPYC, Intel Xeon).", "HSE06-D3(BJ) single points on 4 structures in the DFT code, with a search for lower electronic states, 2 runs (121 atoms): 797 to 1,802 s each on 16 vCPUs (Intel Xeon).", "ωB97M-V single points on 4 structures in the DFT code, with a search for lower electronic states, 2 runs (121 atoms): 2,705 to 7,057 s each on 16 vCPUs (Intel Xeon).", "r²SCAN+rVV10 force constants by finite differences in the DFT code, 33 runs (101 to 121 atoms): 178 to 1,436 s each on 16 vCPUs (AMD EPYC, Intel Xeon).", "r²SCAN+rVV10 force constants by finite differences in the DFT code, 2 runs (3 to 20 atoms): 94 to 806 s each on 8 vCPUs (AMD EPYC, Intel Xeon).", "single points of a molecule or a capped cluster in HSE06-D3(BJ), ωB97M-V, r²SCAN+rVV10, in a triple-zeta basis, in the DFT code, 7 runs (3 to 26 atoms): 5 to 22 s each on 8 vCPUs (AMD EPYC, Intel Xeon).", "CCSD(T) of a molecule or a capped cluster in a triple-zeta basis, with MP2 in a quadruple-zeta one, in the DFT code, 2 runs (3 to 6 atoms): 8 to 10 s each on 8 vCPUs (AMD EPYC, Intel Xeon).", "CCSD(T) of a molecule or a capped cluster in a triple-zeta basis, with MP2 in a quadruple-zeta one, in the DFT code, 2 runs (20 to 23 atoms): 76 to 180 s each on 16 vCPUs (Intel Xeon).", "CCSD(T) of a molecule or a capped cluster in a triple-zeta basis, with MP2 in a quadruple-zeta one, in the DFT code, 3 runs (26 atoms): 56 to 169 s each on 32 vCPUs (AMD EPYC, Intel Xeon).", "r²SCAN+rVV10 search for saddles and their ends in the DFT code, with the learned potential PET-MAD choosing the steps (121 atoms): 3,269 s on 16 vCPUs (Intel Xeon)."]}